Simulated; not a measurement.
{"formula": "Mg2Pt5Au", "space_group": "Pbam", "property": "optical response and colour of a metal", "method": {"name": "r²SCAN", "program": "dft", "known_error": "In our tests on 21 metals, its reflectance near 633 nm missed the measured one by 4 percentage points in the median, but by 19 to 28 in copper, TiN and AuAl₂, and in an earlier test by 38 in VN."}, "notes": ["The spectrum is that of independent particles, without local fields or spin–orbit coupling. The free electrons' damping isn't calculated, but taken as 0.1 eV. The transitions between bands are smeared by 0.1 eV, and their lifetimes, which would smooth peaks and dips, are left out.", "A reflectance is a flat surface's at normal incidence, and the colour is that of its mirror reflection in daylight. They and ε are means over polarisations. The film is free-standing and has that mean ε, and the sunlight is AM1.5G. The sphere is far smaller than the wavelength, and a value for a range is a mean over photon energy. The dip is the lowest clear local minimum from 390 to 750 nm, and its place is only rough.", "The lowest plasmon is taken as the first energy at which ε₁ rises through zero with an ε₂ under 2, or under 5 if that zero is sharp. The strongest peak of energy loss can lie far higher. Over 8 eV ε₁ often grazes zero, so the plasmon can be many eV wide, and another zero could have counted. Its energy hasn't been tested against measurement."], "values": {"unscreened_plasma_energy_of_free_electrons_eV": 4.64, "least_unscreened_plasma_energy_over_polarisations_eV": 4.28, "polarisation_of_plasmon_and_onset": "along a", "lowest_plasmon_eV": 23.29, "interband_onset_eV": null, "reflectance_percent": {"450 nm": 64, "550 nm": 69, "633 nm": 63, "650 nm": 62}, "permittivity_at_633_nm": {"ε1": -4.5, "ε2": 32}, "dip_in_reflectance": {"wavelength_nm": 740, "reflectance_percent": 60}, "interband_ε2": {"0.5 eV": 90, "0.75 eV": 44, "1 eV": 30, "1.25 eV": 27, "1.5 eV": 26, "2 eV": 31, "3 eV": 11, "5 eV": 5.7}, "plasmonic_quality_−ε1/ε2_at_633_nm": 0.14, "colour_CIELAB": {"L*": 86, "a*": -5, "b*": 3, "C*": 6}, "sunlight_absorbed_by_an_opaque_piece_percent": 32, "daylight_through_a_10_nm_film_percent": 15, "width_of_hyperbolic_range_eV": 0.0, "absorption_of_a_small_sphere_in_water_um2_per_um3": {"400 to 700 nm": 14, "700 to 1350 nm": 4.7}, "mean_interband_ε2_from_800_to_2500_nm": 38}, "structure": {"cell": {"a": 5.588, "b": 11.172, "c": 3.966}, "sites": [["Mg", "4g", 0.2499, 0.1256, 0], ["Pt", "2b", 0, 0, 0.5], ["Pt", "4g", 0.2556, 0.3718, 0], ["Pt", "4h", -0.0071, 0.7515, 0.5], ["Au", "2d", 0, 0.5, 0.5]], "relaxed_in": "r²SCAN", "starting_structure": "a guess, made by putting other elements into another crystal's structure, and relaxing or resizing it with learned potentials"}, "ground_state": {"method": "r²SCAN", "program": "dft", "energy_above_hull_meV_per_atom": 21, "magnetic_order": "none"}, "notes_on_the_results": {"notes": ["The free electrons' plasma energy is 4.64 eV (4.8 along a, 4.8 along b and 4.3 along c). The plasmon is given for light polarised along a, where the crystal conducts best. That polarisation's ε₁ first rises through zero at 7.31 eV, but with an ε₂ of 3.7 that is too damped to count as a plasmon. With such a loss a zero counts only if its width is under a fifth of its energy, and this one's width is more than that energy. The lowest zero that is sharp, or has little loss, is the plasmon at 23.29 eV.", "For light polarised along a, the ε₂ of the transitions between bands is already over 1 at 0.3 eV, the lowest energy that is looked at, so no onset is given. A clear window, in which it stays under 1 just above the plasmon, is looked for only where the plasmon lies under 5 eV.", "The absorption of a small sphere of it in water has no strong, clear peak between 0.5 and 5 eV, but rises to 81 μm² per μm³ by 5 eV. The sphere's plasmon needs ε₁ near −3.5 and a small ε₂.", "From 7.22 eV to 7.31 eV, ε₁ is negative for one polarisation and positive for another. But to count as hyperbolic it has to be larger in size than ε₂ in both, and no such range is 0.05 eV wide. Within that stretch it comes nearest at 7.27 eV, where ε is −0.04 + 3.7i along a, 0.01 + 3.7i along b and 0.04 + 4.0i along c."]}, "run_times": {"this_property": ["r²SCAN single point with independent-particle optics (16 atoms, 240 k-points, 120-point k-mesh for the optics, 257 bands, k·p interpolation between the k-points): 7.6 min on 4 vCPUs (Intel Xeon)."]}}